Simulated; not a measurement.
{"formula": "PtSnF6", "space_group": "C2/m", "property": "Mössbauer parameters", "of": {"nucleus": "119Sn"}, "method": {"name": "r²SCAN+rVV10", "program": "dft", "known_error": "In our tests its isomer shifts missed 27 measured ones by 0.12 mm/s on average, and its splittings were typically a quarter off, and too large for tin(II)."}, "notes": ["The parameters are for atoms at rest. Velocities are for the γ ray of 23.87 keV. The splitting has the sign of eQVzz, for the excited level's tabulated quadrupole moment Q of −132 mb (Stone, IAEA, INDC(NDS)-0833, 2021).", "The isomer shift is against CaSnO₃ or SnO₂, from the density at the nucleus by a straight line that is fitted to the measured shifts of 27 sites. How well it ranks similar crystals hasn't been tested.", "Spin–orbit coupling is left out, which can move the gradients at and beside Pt and Sn. In our tests it moved some heavy elements' by next to nothing, and Bi's in Bi₂Se₃ by over half.", "The remaining notes are on the crystal's structure and ground state.", "In our tests on compounds of Rh, Ir, Pd, Pt or Au with oxygen or a halogen, the gap in r²SCAN+rVV10 was typically 30 to 50% narrower than HSE06's, which may itself be too wide.", "With spin–orbit coupling a gap in r²SCAN+rVV10 is usually too narrow, so it needn't be nearer the real one than the gap without."], "caution": "The crystal's structure or ground state is in some doubt; see the notes after the results.", "structure": {"cell": {"a": 8.936, "b": 5.595, "c": 4.811, "beta": 109.67}, "sites": [["Pt", "2a", 0, 0, 0], ["Sn", "2d", 0, 0.5, 0.5], ["F", "4i", 0.3107, 0, 0.595], ["F", "8j", 0.0948, 0.2462, 0.8111]], "relaxed_in": "r²SCAN+rVV10", "starting_structure": "a calculated one from the Alexandria database"}, "values": {"sites": {"Sn": {"isomer_shift_mm_per_s": -0.1, "quadrupole_splitting_mm_per_s": 1.83, "Vzz_1e21_V_per_m2": -22.1, "asymmetry": 0.06, "Vzz_axis": "towards a neighbouring F"}}}, "ground_state": {"method": "r²SCAN+rVV10", "program": "dft", "energy_above_hull_meV_per_atom": 91, "magnetic_order": "none"}, "notes_on_the_results": {"notes": ["By Löwdin's projections, Sn's valence shell holds 0.73 s and 1.20 p electrons, of which the p orbital along the axis of Vzz holds 0.40 electrons, and the two across it 0.40 each on average. These counts move charge from anions to cations, so they compare only between sites with like neighbours, and to about 0.03 electron. In our tests an imbalance of under 0.2 electron followed the gradient poorly. In a few test crystals an s electron was worth about +3.6 mm/s of shift, and a p electron −0.4.", "The remaining notes are on the crystal's structure and ground state.", "The crystal's relaxation moved far from the starting structure.", "The crystal's relaxation began in space group P-1 with 8 atoms in the primitive cell, and ended within 0.03 Å of the higher symmetry of space group C2/m."]}, "run_times": {"this_property": ["r²SCAN+rVV10 single point with electric field gradients (8 atoms, 378 k-points): 8 s on 16 vCPUs (AMD EPYC).", "r²SCAN+rVV10 single point (8 atoms, 378 k-points): 12 s on 16 vCPUs (AMD EPYC).", "Together these used 5.3 vCPU-minutes."]}}